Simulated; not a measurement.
{"formula": "NbMn4Sn", "space_group": "F-43m", "property": "altermagnetism and spin splitting", "method": {"name": "r²SCAN", "program": "dft", "known_error": "Its classing of a given order agreed with a second analysis for all 137 antiferromagnets in our tests, so it is as sure as the calculated order and structure."}, "notes": ["The values leave out spin–orbit coupling.", "The remaining notes are on the crystal's structure and ground state.", "r²SCAN can give a metal moments that are too large, or that the real one lacks, and can choose the wrong order."], "caution": "The crystal's structure or ground state is in some doubt; see the notes after the results.", "structure": {"cell": {"a": 7.056}, "sites": [["Nb", "4a", 0, 0, 0], ["Mn", "16e", 0.6248, 0.6248, 0.6248], ["Sn", "4c", 0.25, 0.25, 0.25]], "relaxed_in": "r²SCAN", "starting_structure": "a calculated one from the Alexandria database"}, "values": {"is_altermagnet": false, "largest_spin_moment_within_a_sphere_μB": 2.76, "best_other_order_less_best_altermagnet_meV_per_magnetic_atom": -83}, "ground_state": {"method": "r²SCAN", "program": "dft", "energy_above_hull_meV_per_atom": 111, "magnetic_order": "antiferromagnetic"}, "notes_on_the_results": {"notes": ["In the calculated order, spins are opposed in 1/3 of the Mn–Mn pairs at 2.49 Å. The real crystal's pattern can be another.", "It isn't an altermagnet, since a translation takes one spin's atoms to the other's, which makes the two spins' bands the same at every k-point. Of the orders that were searched, the best altermagnet lies 83 meV per Mn higher. That compares the best order of each sort on the structure and k-points of the search's rougher runs, and so leaves out what each gains by relaxing.", "The remaining notes are on the crystal's structure and ground state.", "In its magnetic order, a distortion shifts atoms by up to 0.04 Å, which is averaged out in the structure that is given."]}}